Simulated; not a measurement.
{"formula": "La2ZnTiO6", "space_group": "P2_1/c", "property": "surface energy and band edges", "of": {"face": "(0 0 1)", "termination": "half a plane of La2O2, with 2 O at 1.59 Å, ZnTi at 1.93 Å, 2 O at 2.28 Å, La2O2 at 3.91 Å and 2 O at 5.54 Å beneath it as cut"}, "method": {"name": "r²SCAN on a slab, with HSE06 for the band edges that are marked so", "program": "dft", "known_error": "In our tests on ten faces, ionisation energies were on average 0.4 eV off in HSE06 and 0.8 in r²SCAN, and up to 1.1 and 1.7 too low (MgO), and seven faces' affinities 0.3 and 0.4 eV off on average, and up to 0.9 and 1.2; the surface energy is untested."}, "notes": ["The band edges are the crystal's own, and leave out the face's states in the gap.", "The cut leaves half of one plane on each side, and a face that ends in a whole plane can have very different values.", "The cut breaks 25.5 La–O (2.43 to 2.80 Å) and 6.4 Zn–O (2.09 Å) bonds per nm², for the two new faces together.", "The slab is bare and stoichiometric. A learned potential (PET-OMat) chose its cut and starting positions, from which r²SCAN relaxed it, with its middle held. A reconstruction may have been missed.", "The remaining notes are on the crystal's structure and ground state.", "In a wide-gap oxide of Ti, V, Nb, Ta, Mo or W, the gap in r²SCAN is typically 0 to 15% below the measured edge of absorption, by our tests."], "caution": "Some of these results are doubtful; see the notes after them.", "structure": {"cell": {"a": 5.568, "b": 5.629, "c": 9.651, "beta": 125.17}, "sites": [["La", "4e", 0.2572, 0.0387, 0.7492], ["Zn", "2a", 0, 0, 0], ["Ti", "2d", 0.5, 0, 0.5], ["O", "4e", 0.1773, 0.0205, 0.2588], ["O", "4e", 0.2628, 0.7023, 0.0421], ["O", "4e", 0.3433, 0.2192, 0.0446]], "relaxed_in": "r²SCAN", "starting_structure": "a measured one from the Crystallography Open Database", "slab": {"atoms": 60, "thickness_A": 23.7, "surface_cell": {"a": 5.57, "b": 5.63, "gamma": 90.0}}}, "values": {"surface_energy_J_per_m2": 1.68, "ionisation_energy_eV": 4.02, "electron_affinity_eV": 0.66, "ionisation_energy_hse06_eV": 4.73, "electron_affinity_hse06_eV": 0.04, "gap_at_face_eV": 3.13, "empty_surface_states_below_conduction_bottom_eV": 0.23, "tensile_surface_stress_averaged_over_directions_N_per_m": 0.5, "outer_atoms_move_out_from_slab_middle_A": {"O": 0.0, "La": -0.43}}, "ground_state": {"method": "r²SCAN", "program": "dft", "energy_above_hull_meV_per_atom": 0, "magnetic_order": "none"}, "notes_on_the_results": {"notes": ["The lowest of the face's empty states lies only 0.89 eV under the vacuum level, and so may reach well outside the face.", "Another cut of this face gives 1.84 J/m²."]}, "run_times": {"this_property": ["The learned potential PET-OMat, first guess at the structure, which DFT may not use (20 atoms): 14 s on 4 vCPUs (AMD EPYC).", "The learned potential PET-OMat, screening and relaxations of candidate slabs, 4 runs (at most 128 atoms): from 68 s (1 face) to 10 min (14 faces) on 16 vCPUs, summing to 15 min.", "r²SCAN relaxation in a fixed cell, 8 runs (9 k-points, cell with vacuum): from 27 s (40 atoms, 8 steps) to 63 s (60 atoms, 7 steps) on 16 vCPUs (AMD EPYC), summing to 5.6 min.", "r²SCAN single point, 8 runs (cell with vacuum): from 18 s (40 atoms, 12 k-points) to 49 s (60 atoms, 16 k-points) on 16 vCPUs (AMD EPYC), summing to 4.0 min.", "r²SCAN single point, 7 runs: from 20 s (20 atoms, 60 k-points) to 39 s (40 atoms, 6 k-points, cell with vacuum) on 4 vCPUs (AMD EPYC), summing to 3.7 min.", "r²SCAN single point with band energies, 4 runs (60 atoms, cell with vacuum): from 81 s (12 k-points, bands at 22 k-points) to 1.7 min (16 k-points, bands at 28 k-points) on 16 vCPUs (AMD EPYC), summing to 5.9 min.", "r²SCAN single point with band energies, 2 runs (20 atoms, bands at 1 k-point): 11 s (24 k-points) and 11 s (36 k-points) on 4 vCPUs (AMD EPYC).", "HSE06 single point with band energies (20 atoms, 24 k-points, bands at 5 k-points): 29 s on 16 vCPUs (AMD EPYC).", "HSE06 single point, 4 runs (40 atoms, cell with vacuum): from 10 min (9 k-points) to 14 min (6 k-points) on 16 vCPUs (AMD EPYC), summing to 49 min.", "Together these used 22 vCPU-hours.", "These runs were for 4 cuts of its faces together."]}}